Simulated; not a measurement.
{"material": "Pm-3m BaMoO₃(100) on P2₁/c Co₂Al₉(001)", "family": "joints between two conductors", "design": {"substrate": "Co2Al9", "film": "BaMoO3", "fit": 1}, "method": "One abrupt interface between two stoichiometric slabs in vacuum, at 0 K, with the film strained to the substrate. Indices are on the axes of each space group's standard setting. Each crystal was relaxed beforehand in r²SCAN+rVV10 in VASP. The learned potential PET-MAD ranked its faces and endings, and with D3 chose the arrangement, and but for magnetic metals and some other magnets set the film's thinning and inner displacements and each slab's far face, which DFT holds as they are. r²SCAN+rVV10 in our DFT code (PAW, 480 eV, dipole correction) relaxed up to 6 Å on each side of the interface, and the same atoms of each slab alone, for up to three pairs of endings. The values are those of the pair with the highest work of separation less the cost of its two cuts, which is the potential's less what the bare slabs gain in DFT.", "check_against_measurements": {"summary": "The works were compared with published values for 30 pairs. The 6 pairs of solid elements, whose values rest on estimated surface energies, were 0.27 J/m² off (root mean square), but the 24 of a metal on a carbide, nitride or boride, mostly measured as liquid drops and then raised by 28% (the median by which the solid metals' calculated surface energies exceed their liquids' measured surface tensions), were 1.3 J/m² too high on average, and their differences hardly beat predicting none (1.15 against 1.26 J/m²). The work functions of 41 faces, nearly all of elements, were 0.31 eV off, and 0.11 eV too low on average. Works between other compounds, and the distance, are unchecked. About a fifth of the library was added after this comparison: most of its magnets, ordered alloys and semimetals, every crystal of over 24 atoms, and those with Pr, Nd or a noble gas.", "properties": {"work of separation": {"bar": "missed, with an error in a change of 1.18 J/m², against a bar of 0.45 and 1.44 for predicting no change", "least_change_taken_as_resolved": "1.45 J/m²"}, "contact potential": {"bar": "missed, with an error in a change of 0.41 eV, against a bar of 0.30 and 0.82 for predicting no change", "least_change_taken_as_resolved": "0.45 eV"}}}, "warnings": ["Nothing tests whether the two crystals would react, or whether this interface could be grown. Other faces, endings or oxygen contents can give very different values."], "substrate": {"formula": "Co2Al9", "space_group": "P2_1/c", "lattice_lengths_A": [6.127, 6.216, 8.448], "face": "(001)", "cells_in_the_ending": 1, "outer_planes_before_relaxing": "Co, Al₂ at 0.5 Å, Al₂ at 0.9 Å, Co at 1.4 Å", "bare_work_function_eV": 4.41}, "film": {"formula": "BaMoO3", "space_group": "Pm-3m", "lattice_lengths_A": [4.03, 4.03, 4.03], "face": "(100)", "cells_in_the_ending": 1, "outer_planes_before_relaxing": "MoO₂, BaO at 2.0 Å", "note": "The lattice lengths are the unstrained crystal's, and the bare levels the strained film's.", "bare_work_function_eV": 3.03}, "fit": "5 cells of BaMoO₃(100) on 2 of Co₂Al₉(001), with [012] along [110], in 76.2 Å² and 141 atoms; the film is strained by −2.5% and −3.8% in the plane and +2.8% along its normal", "values": {"work_of_separation_J_per_m2": 2.53, "shortest_distance_across_A": 1.86, "contact_potential_eV": -1.38}, "standard_errors": {"work_of_separation_J_per_m2": 0.02, "contact_potential_eV": 0.13, "shortest_distance_across_A": 0.02}, "definitions": {"work_of_separation_J_per_m2": "The energy to part the interface into two relaxed slabs, with the film still strained.", "shortest_distance_across_A": "The shortest distance between an atom of the substrate and one of the film.", "contact_potential_eV": "The film's work function less the substrate's, on the bare faces that join.", "standard_errors": "Rough allowances for tied endings, a field in a slab, charge in r²SCAN's bands or a semimetal's gap on the k-mesh. They aren't statistical, and leave out the method's own error."}, "search": ["the learned potential PET-MAD, with D3's dispersion, relaxed 64 placings of 4 pairs of endings, and has a work of separation of 2.67 J/m² for this one", "Co₂Al₉ ends, before relaxing and in one cell of its face, in Co, Al₂ at 0.5 Å, Al₂ at 0.9 Å, Co at 1.4 Å", "BaMoO₃ ends, before relaxing and in one cell of its face, in MoO₂, BaO at 2.0 Å"], "other_endings": ["in the same DFT with Co₂Al₉ ending in Al, Al₃ at 0.4 Å, Al at 0.7 Å, Co at 1.8 Å, which ranks 0.04 J/m² behind: contact potential −1.11 eV and work of separation 2.49 J/m² (its joined cell's furthest atom, of Al, moved 0.49 Å)", "another pair of endings ties with the first, in this ranking or in the potential's alone, so its values could have come first"], "bonding": "shortest distance across 1.86 Å (O–Co, the film's atom first); contacts within 1.17 times their covalent radii and 0.7 Å of both atoms' shortest: O–Co 2.6 per nm² at 1.86–1.87 Å, O–Al 7.9 per nm² at 1.93–2.05 Å, Mo–Co 6.6 per nm² at 2.55–2.82 Å, Mo–Al 9.2 per nm² at 2.61–2.73 Å", "structure": {"cell_A": [[6.127, 6.216, 0.0], [-6.127, 6.216, 0.0], [0.0, 0.0, 38.4]], "symbols": "Al Al Al Al Al Co Al Al Al Al Co Al Al Al Al Al Co Al Al Al Al Co Al Al Al Al Al Co Al Al Al Al Co Al Al Al Al Al Co Al Al Al Al Co Al Al Al Al Al Co Al Al Al Al Co Al Al Al Al Al Co Al Al Al Al Co Ba O Mo O O Ba O Mo O O Ba O Mo O O Ba O Mo O O Ba O Mo O O Ba O Mo O O Ba O Mo O O Ba O Mo O O Ba O Mo O O Ba O Mo O O Ba O Mo O O Ba O Mo O O Ba O Mo O O Ba O Mo O O Ba O Mo O O", "substrate_atoms": 66, "positions_from_the_learned_potential_A": [[-0.08, 0.47, 7.58], [-3.65, 7.98, 7.68], [-1.37, 9.28, 7.66], [1.15, 4.34, 7.75], [3.62, 5.47, 8.13], [0.54, 2.36, 8.97], [-1.59, 7.57, 9.71], [-4.65, 6.44, 9.75], [2.64, 3.35, 9.91], [-0.48, 10.64, 9.93], [3.58, 5.49, 10.56], [0.48, 2.41, 11.51], [-3.18, 7.43, 11.91], [-0.78, 6.21, 11.92], [1.63, 4.99, 11.97], [-2.05, 10.03, 12.26], [-5.15, 6.95, 13.3], [-1.09, 8.02, 13.85], [1.87, 2.88, 13.88], [3.06, 5.98, 14.15], [-0.01, 11.12, 14.22], [-2.11, 10.05, 14.69], [-5.23, 6.92, 15.73], [-2.8, 8.11, 16.01], [-0.46, 9.33, 16.24], [2.08, 4.34, 16.13], [4.52, 5.62, 16.38], [1.41, 2.39, 17.32], [-0.54, 7.4, 18.24], [-3.94, 6.56, 18.41], [-2.76, 9.34, 18.52], [0.62, 4.33, 18.53], [4.47, 5.4, 18.73], [-0.08, 6.68, 7.58], [2.48, 7.98, 7.68], [-1.37, 3.06, 7.66], [1.15, 10.55, 7.75], [-2.51, 5.47, 8.13], [0.54, 8.57, 8.97], [4.54, 7.57, 9.71], [1.47, 6.44, 9.75], [2.64, 9.56, 9.91], [-0.48, 4.42, 9.93], [-2.55, 5.49, 10.56], [0.48, 8.63, 11.51], [2.95, 7.43, 11.91], [5.35, 6.21, 11.92], [-4.5, 4.99, 11.97], [-2.05, 3.81, 12.26], [0.98, 6.95, 13.3], [-1.1, 1.81, 13.85], [1.88, 9.1, 13.86], [-3.07, 5.97, 14.15], [-0.03, 4.92, 14.2], [-2.13, 3.83, 14.72], [0.91, 6.91, 15.75], [3.32, 8.15, 16.05], [-0.42, 3.16, 16.19], [-4.14, 4.32, 16.14], [-1.68, 5.59, 16.4], [1.39, 8.56, 17.51], [-0.54, 1.44, 18.41], [2.41, 6.52, 18.2], [-2.84, 3.34, 18.46], [0.42, 10.45, 18.54], [-1.66, 5.39, 18.75], [0.17, 6.05, 30.79], [-1.05, 3.56, 30.82], [-1.05, 3.56, 28.75], [-1.67, 5.42, 28.77], [0.79, 4.18, 28.77], [0.18, 6.05, 26.67], [-1.05, 3.56, 26.66], [-1.05, 3.56, 24.61], [-1.66, 5.43, 24.6], [0.79, 4.18, 24.61], [0.18, 6.04, 22.54], [-1.05, 3.52, 22.56], [-1.08, 3.56, 20.44], [-1.67, 5.41, 20.63], [0.79, 4.18, 20.48], [-3.5, 4.8, 30.79], [1.4, 8.53, 30.82], [1.4, 8.53, 28.75], [0.78, 10.4, 28.77], [-2.89, 2.94, 28.77], [-3.5, 4.8, 26.67], [1.4, 8.54, 26.66], [1.4, 8.53, 24.62], [0.79, 10.4, 24.61], [-2.89, 2.94, 24.61], [-3.52, 4.79, 22.52], [1.4, 8.54, 22.55], [1.38, 8.48, 20.37], [0.76, 10.36, 20.48], [3.2, 9.15, 20.45], [1.4, 2.32, 30.79], [-5.95, 6.05, 30.82], [-5.95, 6.05, 28.75], [-0.44, 1.69, 28.77], [-4.11, 6.67, 28.77], [1.4, 2.32, 26.67], [-5.95, 6.05, 26.66], [-5.95, 6.05, 24.61], [-0.43, 1.7, 24.61], [-4.11, 6.67, 24.61], [1.41, 2.32, 22.48], [-5.91, 6.07, 22.56], [-5.94, 6.05, 20.4], [-0.44, 1.7, 20.44], [-4.1, 6.67, 20.44], [3.85, 7.29, 30.79], [2.62, 4.8, 30.82], [2.62, 4.8, 28.75], [2.01, 6.67, 28.77], [4.46, 5.42, 28.77], [3.85, 7.29, 26.67], [2.62, 4.81, 26.66], [2.63, 4.8, 24.61], [2.02, 6.67, 24.61], [4.46, 5.43, 24.6], [3.84, 7.3, 22.53], [2.6, 4.79, 22.56], [2.63, 4.88, 20.42], [2.03, 6.7, 20.5], [4.47, 5.45, 20.61], [-1.05, 9.78, 30.79], [-2.28, 7.29, 30.82], [-2.28, 7.29, 28.75], [-2.89, 9.15, 28.77], [-0.44, 7.91, 28.77], [-1.05, 9.78, 26.67], [-2.28, 7.29, 26.66], [-2.28, 7.29, 24.61], [-2.89, 9.16, 24.61], [-0.44, 7.91, 24.61], [-1.05, 9.77, 22.51], [-2.29, 7.32, 22.55], [-2.23, 7.27, 20.41], [-2.87, 9.17, 20.44], [-0.41, 7.88, 20.48]], "relaxed_positions_A": [[-0.08, 0.47, 7.58], [-3.65, 7.98, 7.68], [-1.37, 9.28, 7.66], [1.15, 4.34, 7.75], [3.62, 5.47, 8.13], [0.54, 2.36, 8.97], [-1.59, 7.57, 9.71], [-4.65, 6.44, 9.75], [2.64, 3.35, 9.91], [-0.48, 10.64, 9.93], [3.58, 5.49, 10.56], [0.48, 2.41, 11.51], [-3.18, 7.43, 11.91], [-0.78, 6.21, 11.92], [1.63, 4.99, 11.97], [-2.05, 10.03, 12.26], [-5.15, 6.95, 13.3], [-1.12, 7.99, 13.87], [1.86, 2.87, 13.93], [3.08, 5.97, 14.16], [0.0, 11.11, 14.2], [-2.09, 10.04, 14.69], [-5.18, 6.9, 15.75], [-2.77, 8.1, 16.05], [-0.38, 9.3, 16.17], [2.12, 4.32, 16.16], [4.54, 5.59, 16.41], [1.43, 2.38, 17.35], [-0.57, 7.44, 18.29], [-3.94, 6.61, 18.44], [-2.78, 9.33, 18.58], [0.6, 4.31, 18.54], [4.43, 5.46, 18.76], [-0.08, 6.68, 7.58], [2.48, 7.98, 7.68], [-1.37, 3.06, 7.66], [1.15, 10.55, 7.75], [-2.51, 5.47, 8.13], [0.54, 8.57, 8.97], [4.54, 7.57, 9.71], [1.47, 6.44, 9.75], [2.64, 9.56, 9.91], [-0.48, 4.42, 9.93], [-2.55, 5.49, 10.56], [0.48, 8.63, 11.51], [2.95, 7.43, 11.91], [5.35, 6.21, 11.92], [-4.5, 4.99, 11.97], [-2.05, 3.81, 12.26], [0.98, 6.95, 13.3], [-1.12, 1.76, 13.89], [1.88, 9.09, 13.9], [-3.06, 5.98, 14.16], [-0.03, 4.92, 14.19], [-2.13, 3.81, 14.75], [0.96, 6.9, 15.76], [3.34, 8.14, 16.11], [-0.31, 3.13, 16.1], [-4.11, 4.31, 16.17], [-1.64, 5.56, 16.44], [1.38, 8.58, 17.58], [-0.5, 1.51, 18.44], [2.34, 6.51, 18.23], [-2.84, 3.35, 18.5], [0.39, 10.5, 18.52], [-1.68, 5.42, 18.79], [0.16, 6.07, 30.88], [-1.07, 3.58, 30.91], [-1.07, 3.58, 28.84], [-1.68, 5.44, 28.86], [0.77, 4.2, 28.85], [0.16, 6.07, 26.76], [-1.07, 3.58, 26.75], [-1.07, 3.58, 24.67], [-1.68, 5.44, 24.66], [0.77, 4.2, 24.68], [0.16, 6.06, 22.57], [-1.07, 3.53, 22.59], [-1.09, 3.57, 20.45], [-1.69, 5.44, 20.65], [0.76, 4.21, 20.53], [-3.52, 4.82, 30.88], [1.38, 8.55, 30.91], [1.38, 8.55, 28.84], [0.77, 10.42, 28.86], [-2.91, 2.96, 28.85], [-3.52, 4.82, 26.76], [1.38, 8.56, 26.75], [1.38, 8.56, 24.66], [0.77, 10.42, 24.67], [-2.91, 2.96, 24.67], [-3.54, 4.82, 22.55], [1.38, 8.56, 22.58], [1.36, 8.51, 20.4], [0.73, 10.38, 20.46], [3.18, 9.17, 20.46], [1.38, 2.34, 30.88], [-5.97, 6.07, 30.91], [-5.97, 6.07, 28.84], [-0.46, 1.71, 28.86], [-4.13, 6.69, 28.85], [1.38, 2.34, 26.76], [-5.97, 6.07, 26.75], [-5.97, 6.07, 24.67], [-0.46, 1.71, 24.68], [-4.13, 6.69, 24.68], [1.4, 2.34, 22.52], [-5.93, 6.08, 22.59], [-5.96, 6.07, 20.4], [-0.45, 1.72, 20.47], [-4.11, 6.69, 20.49], [3.83, 7.31, 30.88], [2.61, 4.82, 30.91], [2.61, 4.82, 28.84], [1.99, 6.69, 28.86], [4.44, 5.44, 28.85], [3.83, 7.31, 26.76], [2.61, 4.83, 26.75], [2.61, 4.83, 24.67], [2.0, 6.69, 24.67], [4.45, 5.45, 24.67], [3.84, 7.31, 22.56], [2.58, 4.82, 22.6], [2.59, 4.9, 20.42], [1.99, 6.72, 20.51], [4.44, 5.48, 20.62], [-1.07, 9.8, 30.88], [-2.3, 7.31, 30.91], [-2.3, 7.31, 28.84], [-2.91, 9.17, 28.86], [-0.46, 7.93, 28.85], [-1.07, 9.8, 26.76], [-2.29, 7.31, 26.75], [-2.29, 7.31, 24.67], [-2.91, 9.18, 24.68], [-0.46, 7.93, 24.67], [-1.08, 9.8, 22.54], [-2.3, 7.36, 22.61], [-2.25, 7.3, 20.42], [-2.89, 9.2, 20.5], [-0.43, 7.9, 20.5]], "largest_force_eV_per_A": 0.029}, "run_times": ["structure search with the learned potential PET-MAD and D3 (141 atoms): 313 s on 16 vCPUs (AMD EPYC).", "r²SCAN+rVV10 relaxation of a slab in our DFT code, 3 runs (75 to 141 atoms): 400 to 1,375 s each on 16 vCPUs (AMD EPYC, Intel Xeon).", "r²SCAN+rVV10 single point of a slab in our DFT code, 3 runs (75 to 141 atoms): 139 to 1,136 s each on 16 vCPUs (AMD EPYC, Intel Xeon).", "r²SCAN+rVV10 relaxation of a slab in our DFT code, 2 runs (66 atoms): 46 to 90 s each on 16 vCPUs (AMD EPYC, Intel Xeon).", "r²SCAN+rVV10 single point of a slab in our DFT code, 2 runs (66 atoms): 23 to 73 s each on 16 vCPUs (AMD EPYC, Intel Xeon)."]}